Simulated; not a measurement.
{"formula": "K3Ag2HgF9", "space_group": "C2/m", "property": "altermagnetism and spin splitting", "method": {"name": "r²SCAN", "program": "dft", "known_error": "Its classing of a given order agreed with a second analysis for all 137 antiferromagnets in our tests, so it is as sure as the calculated order and structure."}, "notes": ["These values belong to the calculated collinear order, which may well not be the real one, and another order would have others.", "In the calculated order, spins are opposed in all of the Ag–Ag pairs at 4.22 Å and in none at 4.44 Å. The real crystal's pattern can be another.", "The values leave out spin–orbit coupling.", "The remaining notes are on the crystal's structure and ground state.", "Without a U, r²SCAN can turn an insulating oxide or halide with moments into a metal.", "r²SCAN can give a metal moments that are too large, or that the real one lacks, and can choose the wrong order."], "caution": "The crystal's structure or ground state is in some doubt; see the notes after the results.", "values": {"is_altermagnet": false, "largest_spin_moment_within_a_sphere_μB": 0.38}, "structure": {"cell": {"a": 10.468, "b": 6.172, "c": 7.701, "beta": 90.06}, "sites": [["K", "2a", 0, 0, 0], ["K", "4i", 0.328, 0, 0.3031], ["Ag", "4i", 0.34, 0, 0.8332], ["Hg", "2c", 0, 0, 0.5], ["F", "2b", 0, 0.5, 0], ["F", "4e", 0.25, 0.25, 0], ["F", "4i", 0.2028, 0, 0.6263], ["F", "8j", 0.0485, 0.243, 0.2979]], "relaxed_in": "r²SCAN", "starting_structure": "a calculated one from the Alexandria database"}, "ground_state": {"method": "r²SCAN", "program": "dft", "energy_above_hull_meV_per_atom": 27, "magnetic_order": "antiferromagnetic"}, "notes_on_the_results": {"notes": ["It isn't an altermagnet, since a translation takes one spin's atoms to the other's, which makes the two spins' bands the same at every k-point. None of the orders that were searched is one.", "The remaining notes are on the crystal's structure and ground state.", "The crystal's relaxation began in space group P-3m1 with 15 atoms in the primitive cell, and didn't keep that symmetry.", "Against the structure on which the magnetic orders were first compared, the lowest one's relaxation strains the crystal by up to 2.0% and shifts atoms by up to 0.57 Å."]}}